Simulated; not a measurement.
{"formula": "GaNb4S8", "space_group": "F-43m", "property": "relaxed structure and ground state", "method": {"name": "PBEsol", "program": "dft", "in_general": "The crystal is relaxed with density functional theory in a plane-wave PAW code, using PBEsol, a GGA functional, with spin. DFT starts from a learned potential's guess (PET-MAD or PET-OMat) where that lies near the starting structure, and from the starting structure too where the guess goes far. A few collinear magnetic orders are tried wherever a moment survives, and the relaxation keeps the starting symmetry unless such an order lowers it. All this is at 0 K, for perfectly ordered crystals, without zero-point energy, spin–orbit coupling, a Hubbard U or long-range dispersion forces."}, "structure": {"cell": {"a": 9.918}, "sites": [["Ga", "4a", 0, 0, 0], ["Nb", "16e", 0.3944, 0.3944, 0.3944], ["S", "16e", 0.1336, 0.1336, 0.1336], ["S", "16e", 0.6333, 0.6333, 0.6333]], "relaxed_in": "PBEsol", "starting_structure": "a measured one from the Crystallography Open Database", "before_relaxation": {"space_group": "F-43m", "cell": {"a": 9.985}, "sites": [["Ga", "4a", 0, 0, 0], ["Nb", "16e", 0.3946, 0.3946, 0.3946], ["S", "16e", 0.1329, 0.1329, 0.1329], ["S", "16e", 0.6328, 0.6328, 0.6328]]}}, "values": {"volume_Å3_per_atom": 18.76, "density_g_per_cm3": 4.75, "formation_energy_eV_per_atom": -1.094, "band_gap_eV": 0.0, "magnetic_order": "none"}, "measured": ["Measured at 293 K: a = 9.985 Å (Pocha et al., Journal of the American Chemical Society, 2005; COD 4100183). The relaxed volume is 2.0% smaller. In the measured cell, the relaxed fractional coordinates put every atom within 0.02 Å of its measured place."], "notes_on_the_results": {"notes": ["Relaxed GaNb₄S₈: space group F-43m, 13 atoms in the primitive cell, 18.76 Å³ per atom, 4.75 g/cm³", "Neighbours: Ga has 4 S at 2.29 Å [GaS₄ tetrahedron]. Nb has 6 S (3 at 2.40 and 3 at 2.62 Å) and 3 Nb at 2.96 Å [NbS₆ octahedron, angles 77 to 102°]. S1 has 1 Ga at 2.29 Å and 3 Nb at 2.62 Å. S2 has 3 Nb at 2.40 Å.", "Formation energy: −1.094 eV per atom, from α-Ga (space group Cmce), bcc Nb (space group Im-3m) and orthorhombic S₈ (space group Fddd).", "Magnetism: no moments. No lower state came from starting with parallel spins.", "Band gap (PBEsol): none, so it is a metal. The density of states at the Fermi level, averaged over about 0.1 eV, is 0.45 per eV per atom."]}, "run_times": {"this_calculation": ["PBEsol single point, 5 runs (13 atoms): from 6 s (5×5×5 k-mesh, light settings) to 28 s (7×7×7 k-mesh) on 4 vCPUs (Intel Xeon), summing to 65 s.", "PBEsol relaxation (13 atoms, 6×6×6 k-mesh, 6 steps): 21 s on 4 vCPUs (Intel Xeon).", "PBEsol single point with band energies (13 atoms, 6×6×6 k-mesh, bands at 45 k-points): 25 s on 4 vCPUs (Intel Xeon).", "Together these used 7.4 vCPU-minutes."]}}